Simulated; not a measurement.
{"formula": "Eu2Re6S11", "space_group": "R-3c", "property": "Mössbauer parameters", "of": {"nucleus": "151Eu"}, "method": {"name": "r²SCAN", "program": "dft", "known_error": "In our tests its isomer shifts missed 26 measured ones by 1.3 mm/s on average, of a range of 14."}, "notes": ["The parameters are for atoms at rest. Velocities are for the γ ray of 21.54 keV. The coupling is eQVzz, for the ground level's tabulated quadrupole moment Q of +903 mb (Stone, IAEA, INDC(NDS)-0833, 2021).", "The isomer shift is against EuF₃, from the density at the nucleus by a straight line that is fitted to the measured shifts of 26 sites. It spreads the shifts of Eu(II) about half as widely again as they are measured. For Eu(III) it has held only in oxides and a fluoride. Beside Cl and Br, r²SCAN left that ion partly divalent, and its shift 4 mm/s too low. We haven't compared this nucleus's calculated couplings with measured ones.", "Spin–orbit coupling is left out, which can move the gradients at and beside Eu and Re. In our tests it moved some heavy elements' by next to nothing, and Bi's in Bi₂Se₃ by over half.", "The gradients are those of the magnetic state, whose order, uneven filling of the orbitals or slight distortion can give a site a gradient or an asymmetry that the structure's symmetry forbids.", "The remaining notes are on the crystal's structure and ground state.", "r²SCAN can make the volume of a compound of divalent Eu 5% too small.", "r²SCAN puts europium's filled 4f states too high, so the real gap may be much wider than r²SCAN's.", "With spin–orbit coupling a gap in r²SCAN is usually too narrow, so it needn't be nearer the real one than the gap without.", "r²SCAN can choose the wrong magnetic order, or give one to a crystal that really has none."], "caution": "The crystal's structure or ground state is in some doubt; see the notes after the results.", "values": {"sites": {"Eu": {"isomer_shift_mm_per_s": -13.5, "quadrupole_coupling_mm_per_s": -11.47, "Vzz_1e21_V_per_m2": -9.12, "asymmetry": 0, "Vzz_axis": "along c (towards a neighbouring S)"}}}, "structure": {"cell": {"a": 9.068, "c": 31.553}, "sites": [["Eu", "12c", 0, 0, 0.1899], ["Re", "36f", 0.0288, 0.178, 0.4658], ["S", "12c", 0, 0, 0.0927], ["S", "18e", 0.7485, 0, 0.25], ["S", "36f", 0.0024, 0.3891, 0.1968]], "relaxed_in": "r²SCAN", "starting_structure": "a measured one from the Crystallography Open Database"}, "ground_state": {"method": "r²SCAN", "program": "dft", "energy_above_hull_meV_per_atom": 0, "magnetic_order": "ferromagnetic", "kind_of_order_is_decided_in_this_method": false}, "notes_on_the_results": {"notes": ["No hyperfine field is given, since in our tests at Eu and Gd its contact part was 3 to 8 times the whole measured field.", "The remaining notes are on the crystal's structure and ground state.", "The magnetic order is undecided, since the lowest states are too close to rank with confidence.", "The ground state's band edges weren't searched for again with spin–orbit coupling, so its gap with that may be too wide."]}, "run_times": {"this_property": ["r²SCAN single point with electric field gradients (38 atoms, 4×4×4 k-mesh, spin-polarised): 85 s on 16 vCPUs (AMD EPYC)."]}}